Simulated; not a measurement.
{"material": "amorphous As₁₁Te₈₉", "nominal_atomic_percent": {"As": 11.0, "Te": 89.0}, "how_its_cells_were_made": "A learned potential (a NEP) cooled 6 melts of about 100 atoms (starting temperature 1200 K) at 0.7 to 2.1 K/ps, under 0.3 GPa, and another, PET-MAD, annealed them. VASP, in r²SCAN+rVV10 without spin, then relaxed each glass's atoms and volume at 0 K. The melts were cooled under a load, which was chosen to bring six trial glasses near their measured densities. So fast a quench leaves more disorder than a real glass has, and the composition may really crystallise or unmix.", "cell": "Number 5 of 6. One cell's values scatter about the glass's.", "atoms_in_the_cell": {"As": 12, "Te": 91}, "structure": {"method": "A learned potential's quench, last relaxed in r²SCAN+rVV10 by our DFT code.", "cubic_cell_side_angstrom": 15.404, "positions_angstrom": {"As": [[4.88, 8.22, 9.58], [5.11, 0.43, 7.06], [14.46, 2.81, 6.82], [12.42, 13.52, 5.34], [14.71, 8.12, 8.84], [9.59, 14.3, 7.86], [14.57, 5.54, 12.87], [2.59, 7.14, 4.14], [13.75, 13.91, 1.28], [9.1, 8.2, 6.41], [3.15, 10.69, 13.73], [11.26, 1.85, 0.56]], "Te": [[7.01, 0.78, 5.26], [8.0, 3.87, 2.5], [3.36, 3.34, 9.16], [0.75, 4.32, 5.47], [1.47, 9.4, 5.04], [5.57, 5.57, 12.68], [7.42, 10.05, 7.4], [12.46, 15.19, 9.23], [10.03, 0.71, 12.12], [14.5, 6.05, 3.92], [3.12, 4.11, 2.59], [4.36, 13.22, 6.79], [12.23, 11.47, 14.23], [5.42, 9.52, 5.57], [14.72, 0.6, 5.37], [1.24, 11.96, 14.88], [11.03, 5.86, 11.53], [5.04, 5.71, 1.46], [14.02, 4.74, 1.59], [12.14, 2.55, 9.82], [8.5, 13.75, 5.41], [8.32, 14.71, 13.86], [1.79, 10.85, 2.47], [8.44, 11.27, 0.61], [1.66, 7.71, 7.68], [5.43, 1.1, 1.56], [6.18, 9.62, 11.39], [5.49, 13.45, 0.4], [3.53, 0.72, 10.1], [2.33, 8.06, 13.87], [14.84, 11.99, 7.09], [7.14, 10.26, 3.21], [0.2, 4.67, 10.61], [0.26, 2.25, 14.78], [2.09, 14.47, 13.65], [5.99, 12.71, 8.97], [9.86, 9.18, 14.91], [4.71, 6.73, 5.74], [15.35, 11.41, 11.41], [12.44, 2.95, 13.84], [4.01, 11.96, 11.32], [10.82, 5.37, 14.37], [9.83, 3.45, 8.55], [8.44, 7.68, 3.16], [5.35, 2.43, 14.45], [8.5, 3.01, 11.72], [5.72, 10.8, 14.86], [10.35, 2.11, 6.18], [10.91, 8.37, 8.35], [10.73, 15.05, 3.79], [8.17, 1.21, 1.78], [13.72, 0.12, 13.44], [11.11, 4.18, 1.95], [13.27, 8.88, 6.78], [2.85, 9.87, 9.14], [3.89, 8.21, 2.11], [0.88, 8.29, 1.03], [11.36, 13.01, 12.04], [3.44, 6.71, 11.26], [7.02, 5.77, 10.07], [14.25, 12.67, 3.57], [10.8, 11.44, 5.43], [8.53, 7.87, 11.09], [12.42, 3.7, 5.38], [1.64, 13.55, 10.68], [1.36, 5.09, 14.23], [13.36, 12.01, 9.57], [11.27, 13.09, 0.91], [4.66, 3.64, 5.02], [1.99, 1.78, 12.39], [7.82, 6.05, 7.06], [8.01, 7.27, 0.45], [12.06, 8.43, 11.78], [12.65, 9.41, 2.87], [13.53, 8.73, 0.32], [10.06, 11.68, 8.5], [5.82, 3.26, 7.99], [5.93, 0.15, 12.88], [2.68, 13.35, 3.64], [5.38, 13.08, 3.18], [14.73, 0.56, 10.9], [1.73, 0.31, 0.8], [0.77, 14.51, 7.2], [9.06, 11.68, 11.24], [13.13, 0.93, 2.25], [14.82, 8.19, 12.61], [3.1, 1.35, 5.52], [8.2, 3.85, 14.33], [13.78, 5.64, 8.81], [7.51, 15.1, 9.18], [11.34, 7.12, 3.69]]}}, "density": {"method": "The volume that VASP's r²SCAN+rVV10 gave after the learned potential's quench.", "known_error": "It was about 4% under the measured density in 32 chalcogenide glasses and films.", "g_per_cm3": 5.68}, "thermal_conductivity": {"method": "Calculated by the harmonic theory of Allen and Feldman, in r²SCAN+rVV10 without spin, by our plane-wave PAW DFT code. That relaxed the cell's atoms again at its volume, to 0.003 eV/Å, and found its force constants by perturbation theory, at 300 eV and Γ. They were interpolated to 4×4×4 wavevectors. The long-ranged forces of the Born charges are left out in this cell, where the filled and empty levels at that k-point, which may be a defect's, lie within 0.5 eV, and the levels there are smeared by 0.05 eV. A mode's diffusivity sums its couplings to the others by the heat flux, and we gave that sum's delta function a Gaussian's standard deviation of 0.25 meV, which is four spacings of the lower half of the modes. The modes have Bose–Einstein statistics, and the structure is frozen at every temperature. Anharmonicity, the long free paths of sound waves, any electrons' heat and a film's interfaces are left out.", "known_error": "It usually reads low, and it failed its check on changes. For about 35 chalcogenide glasses and films at room temperature, it gave a median of about 0.75 of the measured value, and 0.6 to 1.15 for eight in ten. Most bulk selenides read about 0.7, as did Ge₂Sb₂Te₅, the best-measured film, while one laboratory's films and two Te-rich glasses mostly read high. It followed the changes among bulk Ge–Ga–Se glasses, but among like tellurides it did worse than assuming none. Other temperatures are unchecked, and many such glasses soften or crystallise below 600 K.", "at_300_k_w_per_m_k": 0.135, "along_x_y_and_z_at_300_k_w_per_m_k": [0.136, 0.146, 0.122], "by_temperature_w_per_m_k": {"100 K": 0.128, "150 K": 0.132, "200 K": 0.134, "250 K": 0.134, "300 K": 0.135, "400 K": 0.135, "500 K": 0.135, "600 K": 0.135}}, "notes_on_the_results": {"remarks": ["1 of the 6 melts showed Bragg peaks at first, and ended amorphous only when cooled again, faster."]}, "run_times": ["r²SCAN+rVV10 relaxation, perturbation theory and Allen–Feldman sums in our DFT code (103 atoms): 3,396 s on 16 vCPUs (AMD EPYC)."]}